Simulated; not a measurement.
{"formula": "Mn3Fe2", "space_group": "P4_132", "property": "relaxed structure and formation energy", "method": {"name": "r²SCAN", "program": "dft", "known_error": "On magnetic metals in our tests, it missed measured formation enthalpies by 0.08 eV per atom and volumes by 2% on average. Its competing phases and elements may have used any of our builds. Put on one zero, their energies agreed within 0.13 meV per atom in nine of ten, but about one magnetic run in fifty ended in another state."}, "notes": ["A learned potential took the relaxation's first steps, and DFT finished it. No distortion of lower symmetry was looked for, except any that an order of spins or orbitals brings, so the crystal may be unstable against one.", "The hull is built from a list of measured and predicted phases of these elements, in the same method. Most of those were relaxed by a learned potential and then loosely by DFT, which in a few left the potential's cell as it was.", "In our tests the cohesive energies of 22 transition metals missed by 0.4 eV per atom on average, and a compound carries its elements' errors in proportion.", "The states at the Fermi level are averaged over about 0.1 eV.", "The formation energy is relative to antiferromagnetic δ-Mn (lower in r²SCAN than its usual form) and ferromagnetic bcc Fe.", "Our list of phases has no other structure of this formula, so none was compared.", "r²SCAN puts the magnetic metals Cr, Fe and Co too low in energy beside many of their compounds, so one that has been made can seem unstable, most of all where that element is among its competing phases. In our tests, the formation energies of CoSb, Co₂P, Zr₂Co, HfCo₂, FeGe, FeSi and Cr₃Si lay about 0.1 to 0.2 eV per atom above measured ones, but those of Pt's alloys with Cr or Fe (CrPt₃, FePt, FePt₃ and Fe₃Pt) lay about as far below.", "A non-collinear magnetic order, of which none was calculated, may be lower.", "r²SCAN can give a metal moments that are too large, or that the real one lacks, and can choose the wrong order.", "r²SCAN's large moments on Mn made several metals' volumes over 5% too large in our tests."], "caution": "Some of these results are doubtful; see the notes after them.", "values": {"formation_energy_eV_per_atom": 0.106, "energy_above_hull_meV_per_atom": 106, "cohesive_energy_eV_per_atom": 3.7, "band_gap_eV": 0.0, "states_at_fermi_level_per_eV_per_atom": 0.83, "unenhanced_sommerfeld_coefficient_mJ_per_K2_per_mol_of_atoms": 1.95, "density_g_per_cm3": 7.0, "volume_Å3_per_atom": 13.13, "magnetic_order": "ferrimagnetic", "kind_of_order_is_decided_in_this_method": false, "net_moment_μB_per_formula_unit": 7.57, "dimensions_of_bonding": 3, "is_polar": false, "nearest_neighbours_Å": {"Fe–Fe": 2.4, "Mn–Fe": 2.62}, "neighbours": {"Mn": "6 Fe (2 at 2.62, 2 at 2.66 and 2 at 2.71 Å) and 6 Mn (4 at 2.68 and 2 at 2.73 Å)", "Fe": "3 Fe at 2.40 Å and 9 Mn (3 at 2.62, 3 at 2.66 and 3 at 2.71 Å) [icosahedron]"}, "lowest_mixture_of_other_formulas": [{"formula": "Mn", "share_of_atoms": 0.6}, {"formula": "Fe", "share_of_atoms": 0.4}], "energy_above_that_mixture_meV_per_atom": 106}, "structure": {"cell": {"a": 6.403}, "sites": [["Mn", "12d", 0.125, 0.2012, 0.4512], ["Fe", "8c", 0.0636, 0.0636, 0.0636]], "relaxed_in": "r²SCAN", "before_relaxation": {"source": "a guess, made by putting other elements into another crystal's structure, and relaxing or resizing it with learned potentials", "space_group": "P4_132", "cell": {"a": 6.351}, "sites": [["Mn", "12d", 0.125, 0.2022, 0.4522], ["Fe", "8c", 0.0639, 0.0639, 0.0639]]}}, "notes_on_the_results": {"notes": ["The relaxed crystal is itself among the listed phases, one built by analogy with a form of Re₃Fe₂.", "The magnetic order is undecided, since the runs disagree on how the lowest states rank.", "In its magnetic order, a distortion strains the crystal by up to 1.6% and shifts atoms by up to 0.09 Å, which is averaged out in the structure that is given."]}, "run_times": {"relaxation_and_ground_state": ["The learned potential PET-OMat, first guess at the structure, which DFT may not use (20 atoms): 12 s on 4 vCPUs (AMD EPYC).", "r²SCAN single point (20 atoms, 54 k-points, spin-polarised): 28 s on 4 vCPUs (AMD EPYC).", "r²SCAN single point, 85 runs (spin-polarised): from 15 s to 7.2 min (both of those: 20 atoms, 256 k-points, light settings) on 16 vCPUs, summing to 1.8 h.", "r²SCAN relaxation, 10 runs (spin-polarised): from 21 s (20 atoms, 128 k-points, 5 steps) to 8.6 min (20 atoms, 128 k-points, 17 steps) on 16 vCPUs, summing to 19 min.", "r²SCAN single point, with its SCF unconverged (20 atoms, 256 k-points, spin-polarised, light settings): 11 min on 16 vCPUs (AMD EPYC).", "r²SCAN single point (20 atoms, 256 k-points, spin-polarised, light settings): 13 min on 32 vCPUs (Intel Xeon).", "r²SCAN single point with band energies (20 atoms, 432 k-points, bands at 106 k-points, spin-polarised): 88 s on 16 vCPUs (AMD EPYC).", "Together these used 45 vCPU-hours."]}}